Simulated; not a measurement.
{"formula": "Ca3Fe4Si4", "space_group": "I-43m", "property": "magnetic moments under pressure", "method": {"name": "r²SCAN, from cells of slightly less and more volume with the shape and atoms relaxed, at 0 K", "program": "dft", "known_error": "In our tests of r²SCAN on three strongly magnetic metals, the net moment's fall with pressure was within 12% of the measured one in two of them, but three times too small in YFe₂, and in 29 crystals whose d ln m/d ln V was 1 or more, another meta-GGA found no magnetic order in half, and typically differed by a factor of two in the rest."}, "notes": ["The remaining notes are on the crystal's structure and ground state.", "r²SCAN puts the magnetic metals Cr, Fe and Co too low in energy beside many of their compounds, so one that has been made can seem unstable, most of all where that element is among its competing phases.", "r²SCAN can give a metal moments that are too large, or that the real one lacks, and can choose the wrong order."], "caution": "Some of these results are doubtful; see the notes after them.", "values": {"log_moment_slope_with_log_volume": 1.06, "hydrostatic_bulk_modulus_GPa": 79.9}, "structure": {"cell": {"a": 7.326}, "sites": [["Ca", "6b", 0, 0.5, 0.5], ["Fe", "8c", 0.122, 0.122, 0.122], ["Si", "8c", 0.3058, 0.3058, 0.3058]], "relaxed_in": "r²SCAN", "starting_structure": "a calculated one from the Alexandria database"}, "ground_state": {"method": "r²SCAN", "program": "dft", "energy_above_hull_meV_per_atom": 84, "magnetic_order": "antiferromagnetic"}, "notes_on_the_results": {"notes": ["With 2% less and more volume (steps of 0.02 in ln V), and the shape and atoms relaxed, in the same magnetic order, the pressure changes by +1.66 and −1.53 GPa, which is a bulk modulus of 79.9 GPa.", "The integral of the spin density's size, which is 1.04 μB per atom, changes by −2.20% when squeezed and by +2.06% when stretched, so d ln m/d ln V is 1.06.", "Its elastic constants didn't settle whether the structure is mechanically stable, and these results are for it with its symmetry kept."]}, "run_times": {"this_property": ["r²SCAN relaxation in a fixed cell, 3 runs (22 atoms, 256 k-points, spin-polarised): from 23 s to 57 s (both of those: 3 steps) on 16 vCPUs, summing to 1.8 min."]}}